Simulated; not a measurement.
{"title": "Selective deposition: a molecule's loss from a full layer of SiMe₃(NMe₂) [(dimethylamino)trimethylsilane] on bare Co(0001), by H₂ [hydrogen]", "notation": "A star marks what is bound to the surface. Where an atom or a bond is called the face's, it may be the layer's.", "scope": "Only a few sorts of loss were searched, and “the by-product” is whatever leaves the layer. The co-reactant has to react within the layer. Any that splits elsewhere on the metal and diffuses in is left out. No other isomer of what leaves was searched.", "series": [{"series": "Selective deposition: a molecule's loss from a layer of SiMe₃(NMe₂) [(dimethylamino)trimethylsilane] on each surface, by H₂ [hydrogen]", "what_changes": "the surface"}, {"series": "Selective deposition: a molecule's loss from a layer of each inhibitor on bare Co(0001), by H₂ [hydrogen]", "what_changes": "the inhibitor"}, {"series": "Selective deposition: a molecule's loss from a layer of SiMe₃(NMe₂) [(dimethylamino)trimethylsilane] on bare Co(0001), by each co-reactant", "what_changes": "the co-reactant"}], "method": {"slab": "The slab was cut from the bulk crystal, with 4 atomic layers. The lowest 2 are held at the bulk's places. Its pattern was then repeated in a wider cell. It carries a layer of SiC₅H₁₄N from SiMe₃(NMe₂), held by N–Co and C–Co bonds (SiMe₃(NMe₂) → SiC₅H₁₄N* + ½ H₂), with 3 in the cell, or 2.0 per nm². Learned potentials proposed that packing, and it's full by our own criterion. For each sort of loss up to three molecules were tried, from the half that the potential finds better held (or the nearest pairs, for a disulfide), and the easiest is given. A weaker one may go sooner, and the last ones later. For this record DFT relaxed all but the 56 held atoms of the slab's 175 (Co₁₁₂Si₃C₁₅H₄₂N₃), in a periodic cell of 13.03 by 13.03 Å at 120° (1.47 nm²) that is 27.5 Å high.", "dft": "Plane-wave PAW DFT in our DFT code, with a cutoff of 510 eV (around which the plane waves fade out), a 2×2 mesh of k-points shifted from Γ by 0.5 and 0.5 of a step, Gaussian smearing of 0.2 eV and a dipole correction. Each gas is one molecule in a box, at the same cutoff. Structures were converged on r²SCAN+rVV10's own forces, to 0.03 eV/Å unless a doubt says otherwise, by our optimiser, in which a learned potential only chooses the next point. Each energy is then a single point with a search for lower electronic states, magnetic ones included. That search keeps the slab's magnetic order.", "search_for_poses": "The bound state is the lowest unreacted one that the searches for reactions met, so only places near the reacting sites were tried.", "search_for_reactions": "The sorts of reaction were chosen by rule, from the molecule's groups and the face's sites. Each was searched with the potential PET-OMat (PET-OMat-S 1.0, learned from PBE with spin), with D3(BJ) added, from many docked starts at a few sites of each kind, by climbing from half-made bonds and by driving them. DFT followed the likeliest paths of the likeliest sorts, going by their tops and by how firmly their products are held. A product is its own path's, and a lower one may lie at another site. A saddle has a negative curvature in DFT, and was followed down on both sides. No barrier was searched for between the gas, the bound state and a path's own start. A lower path, or another reaction altogether, may exist.", "warnings": "The optimiser's points go through the program's interface for dynamics, which can warn of a trajectory's energy whenever the search jumps to an unrelated structure. A real change of electronic state at a given structure shows against its single point, and is then listed as a doubt.", "states": "All of these are r²SCAN+rVV10's, unless a key names another method. An atom's number is its place in the cell, and a bonded neighbour is any atom within about 1.3 times the sum of the covalent radii, which at a saddle can be a mere contact. Energies count from the surface before the step, with any arriving gas far away. An imaginary wavenumber is from DFT's curvature along a direction that the optimiser's model gave, so its size is a lower limit. Atoms' moments are Hirshfeld's. Where a molecule has no bound empty level, its LUMO is a state of its box. A d band's centre is taken from 10 eV below the Fermi level to 5 eV above. The dipole is the whole cell's, and is positive where its positive end is on top. Lists of vibrations hold the other atoms still, and so can give a smaller imaginary one. Positions are those of the molecule and the atoms that hold it, with the vacuum along +z."}, "known_errors": ["This method's transition states missed our check against measurements: r²SCAN+rVV10 put 18 of 19, mostly of small molecules on silicon and metals, lower against the gas than experiments do, and was off by 0.38 eV on average (76% of their mean size, or 3.7 decades in a rate at 250 °C), and rev-vdW-DF2 by 0.30 eV (59%). A second check judged r²SCAN+rVV10's mean errors by pass marks that we fixed beforehand. Its measurements are mostly of small molecules, and its desorptions mostly of weakly bound ones, near 200 K. The 55 free-energy barriers to desorption from metals were 22% off, mostly too high, which passes, but is no better than guessing one value for all (rev-vdW-DF2 was 30% off, mostly too low, and misses). Without Au and Ag r²SCAN+rVV10's error is 32%, which would miss. The 31 on bare oxides and graphite were 18% off, which passes (rev-vdW-DF2 was 29% off, and misses). The 20 prefactors of desorption were 1.5 decades off, mostly too high, which only just passes, but is no better than guessing one value for all. The 16 free-energy barriers to a first reaction on metals were 26% off, mostly too low, which misses (rev-vdW-DF2 was 26% off, mostly too low, and misses). The 14 free-energy barriers to a layer's decomposition on metals were 51% off, mostly too high, which misses, and is no better than guessing one value for all (rev-vdW-DF2 was 50% off, and misses). The worst was four times too high, in a perfect layer that left its fragments no free site, and 3 more layers gave no value. The 10 chances that a precursor reacts at a collision were 4.2 decades off, too high in 8, which misses, and is no better than guessing one value for all (rev-vdW-DF2 was 4.0 decades off, too high in 8, and misses). About half of those references are our estimates from the dose that saturates a face, whereas the calculation is for its best site. The 12 chances that H₂ or CH₄ reacts at a collision with a metal were 1.6 decades off, too high in 12, which passes (rev-vdW-DF2 was 1.0 decades off, too high in 10, and passes). The 43 full layers' densities were 27% off, which misses. On metals the outcome was right for 42 of 43 molecules that react on heating, and 18 of 27 that leave whole, which misses. Another 5 of its slowest cases hadn't ended. No rate was checked for a precursor of Mo, Ru or Hf, on a native oxide, or for any precursor on a layer.", "Four cases with cobalt's spin, three of them on its oxide, were repeated in VASP as r²SCAN+rVV10 single points. Of their 14 energies, 12 agree within 0.03 eV (by 1% of their mean size, on average). The other two are 0.4 and 1.1 eV higher in VASP (32% and 24%), which kept another spin in the first, and probably another electronic state in the second. Two repeats on the metal didn't finish.", "Outside the rates, energies are electronic ones, extrapolated to no smearing, with no zero-point, thermal or entropy terms and no spin–orbit coupling. They hold for this slab and coverage, and the slab's size wasn't varied for this case.", "The layer is one small, perfect patch, and its neighbours' rearranging adds noise to every energy. A molecule beside a gap, a step or an earlier loss may go much sooner. One that has made further bonds to the face or to its neighbours, which this layer leaves out, may go much later.", "These are calculated steps on ideal slabs, and no forecast of whether or where a film grows, even where the methods agree. A rule that we built on such steps called 22 of 50 published cases of selective deposition rightly (44%), where always saying “no selectivity” gets 25."], "binding": {"value": {"quantity": "adsorption energy, which is negative where it binds. With its sign turned it's the barrier to desorption, if none lies in the way of adsorption"}, "held_by": "no bond or hydrogen bond, going by distances", "shortest_distances_Å": {"its H to the face's Co": 3.22}, "states": {"the surface alone": {"bonded_neighbours_Å": {"Co99": "9 Co at 2.37 to 2.47", "H117": "C114 1.09"}, "bader_charges_e": {"Co99": -0.05, "H117": 0.02}, "moments_muB": {"cell": 200.51, "Co99": 1.82, "H117": -0.01}, "work_function_eV": 2.92, "d_band_centres_from_the_fermi_level_eV": {"Co99": -1.81}, "cell's_moment_by_method_muB": {"r²SCAN+rVV10": 200.5, "rev-vdW-DF2": 184.6, "optB88-vdW": 183.8, "RPBE": 187.0}, "dipole_e_Å": 1.82}, "the free molecule": {"bonded_neighbours_Å": {"H176": "H177 0.74", "H177": "H176 0.74"}, "bader_charges_e": {"H176": 0.0, "H177": 0.0}, "homo_lumo_gap_eV": {"r²SCAN+rVV10": 10.91}}, "the bound molecule": {"bonded_neighbours_Å": {"Co99": "9 Co at 2.37 to 2.47", "H117": "C114 1.09", "H176": "H177 0.75", "H177": "H176 0.75"}, "bader_charges_e": {"Co99": -0.05, "H117": 0.03, "H176": -0.03, "H177": 0.01, "sum over the atoms from the gas": -0.02}, "moments_muB": {"cell": 200.52, "Co99": 1.82, "H117": 0.0, "H176": 0.0, "H177": -0.01}, "work_function_eV": 2.92, "dipole_e_Å": 1.81}}, "vibrations": {"method": "r²SCAN+rVV10, harmonic, with imaginary wavenumbers written as negative", "moving_atoms": "H2", "zero_point_energy_less_the_reactants_eV": 0.07, "wavenumbers_per_cm": [4308, 345, 316, 231, 159, 120]}, "positions_Å": "Co99 3.74 4.32 11.96; C114 6.79 7.33 15.10; H117 6.23 6.43 14.84; H176 4.44 4.83 15.83; H177 4.41 4.77 15.08"}, "reactions": [{"sort": "the group's replacement by the co-reactant", "equation": "C₅H₁₄NSi* + H₂ → SiMe₃(NMe₂) + H*", "reacting_bonds": {"where_the_path's_search_began": "at a Co atom bonded to one C and nine Co, for the second molecule that was tried", "bonds_to_form": ["H177–C126"], "bonds_to_break": ["H176–H177"], "pairs_that_the_search_drew_together": ["H176–Co96"], "bonds_free_to_break_or_stay": ["C126–Co96", "C126–Co100", "C126–Co101", "N127–Co101"]}, "outcome": "One saddle was found on the path.", "doubts": ["Some of these results are doubtful; see the notes after them."], "values": [{"quantity": "energy of the highest saddle, from the reactants apart", "eV": {"r²SCAN+rVV10": -0.07, "optB88-vdW": -0.06, "rev-vdW-DF2": -0.06, "RPBE": -0.25}}, {"quantity": "largest rise to a saddle on the path itself", "definition": "The energy of the saddle less that of the path's start.", "eV": {"r²SCAN+rVV10": 0.56, "optB88-vdW": 0.37, "rev-vdW-DF2": 0.4, "RPBE": 0.19}, "agreement": "The slab's 3 methods with dispersion span 0.19 eV, or 34% of r²SCAN+rVV10's value."}, {"quantity": "reaction energy with all the products on the surface, from the reactants apart", "eV": {"r²SCAN+rVV10": -0.87, "optB88-vdW": -0.92, "rev-vdW-DF2": -0.83, "RPBE": -1.35}}, {"quantity": "reaction energy with the by-product in the gas, from the reactants apart", "eV": {"r²SCAN+rVV10": 0.03, "optB88-vdW": 0.15, "rev-vdW-DF2": -0.02, "RPBE": -1.84}, "agreement": "The slab's 3 methods with dispersion lie on both sides of zero, and span 0.17 eV."}, {"quantity": "desorption energy of the by-product, which includes the surface's relaxation afterwards, with no barrier searched for"}], "states": [{"state": "the path's start", "is": "a minimum", "energy_eV": -0.63, "lengths_Å": {"H177–C126": 2.71, "H176–H177": 2.49, "H176–Co96": 1.73, "C126–Co96": 4.18, "C126–Co100": 2.18, "C126–Co101": 4.02, "N127–Co101": 3.93}, "bonded_neighbours_Å": {"Co96": "H177 1.72, H176 1.73, 9 Co at 2.43 to 2.49", "Co100": "H177 1.71, C126 2.18, 9 Co at 2.41 to 2.55", "Co101": "9 Co at 2.37 to 2.49", "C126": "H129 1.10, H130 1.12, N127 1.43, Co100 2.18, Co104 2.27", "N127": "C126 1.43, C128 1.45, Si113 1.75", "H176": "Co106 1.71, Co96 1.73, Co91 1.78", "H177": "Co100 1.71, Co96 1.72, Co95 1.74"}, "bader_charges_e": {"Co96": 0.14, "Co100": 0.18, "Co101": -0.03, "C126": 0.12, "N127": -1.49, "H176": -0.38, "H177": -0.36, "sum over the atoms from the gas": -0.74}, "moments_muB": {"cell": 200.77, "Co96": 1.7, "Co100": 1.61, "Co101": 1.83, "C126": -0.01, "N127": -0.02, "H176": 0.0, "H177": 0.0}, "work_function_eV": 3.14, "dipole_e_Å": 1.64, "other_bonds_since_the_reactants": "Co91–H176, Co95–H177, Co96–H177, Co100–H177, Co104–C126 and Co106–H176 formed"}, {"state": "the saddle", "is": "a saddle", "energy_eV": -0.06, "lengths_Å": {"H177–C126": 1.66, "H176–H177": 2.7, "H176–Co96": 1.73, "C126–Co96": 3.5, "C126–Co100": 2.36, "C126–Co101": 3.66, "N127–Co101": 3.6}, "angles_deg": {"H176–H177–C126": 138, "Co96–C126–H177": 11, "Co100–C126–H177": 42, "Co101–C126–H177": 49}, "imaginary_wavenumber_per_cm": 909, "bonded_neighbours_Å": {"Co96": "H176 1.73, 9 Co at 2.43 to 2.49", "Co100": "H177 1.59, C126 2.36, 9 Co at 2.46 to 2.51", "Co101": "9 Co at 2.38 to 2.48", "C126": "H130 1.09, H129 1.09, N127 1.39, Co100 2.36", "N127": "C126 1.39, C128 1.44, Si113 1.76", "H176": "Co106 1.72, Co96 1.73, Co91 1.76", "H177": "Co100 1.59"}, "bader_charges_e": {"Co96": 0.12, "Co100": 0.07, "Co101": -0.01, "C126": 0.36, "N127": -1.54, "H176": -0.38, "H177": -0.19}, "moments_muB": {"cell": 200.34, "Co96": 1.72, "Co100": 1.51, "Co101": 1.83, "C126": -0.07, "N127": -0.03, "H176": 0.0, "H177": -0.01}, "work_function_eV": 3.09, "dipole_e_Å": 1.68, "other_bonds_since_the_reactants": "Co91–H176 and Co106–H176 formed"}, {"state": "the path's end", "is": "a minimum", "energy_eV": -0.87, "lengths_Å": {"H177–C126": 1.1, "H176–H177": 4.38, "H176–Co96": 1.72, "C126–Co96": 4.73, "C126–Co100": 3.6, "C126–Co101": 4.74, "N127–Co101": 3.93}, "bonded_neighbours_Å": {"Co96": "H176 1.72, 9 Co at 2.41 to 2.48", "Co100": "9 Co at 2.38 to 2.46", "Co101": "9 Co at 2.38 to 2.47", "C126": "H130 1.09, H177 1.10, H129 1.11, N127 1.45", "N127": "C126 1.45, C128 1.45, Si113 1.74", "H176": "Co96 1.72, Co106 1.73, Co91 1.76", "H177": "C126 1.10"}, "bader_charges_e": {"Co96": 0.06, "Co100": -0.01, "Co101": -0.02, "C126": 0.38, "N127": -1.5, "H176": -0.38, "H177": 0.0}, "moments_muB": {"cell": 200.55, "Co96": 1.74, "Co100": 1.8, "Co101": 1.8, "C126": -0.01, "N127": 0.0, "H176": 0.0, "H177": -0.01}, "work_function_eV": 3.35, "dipole_e_Å": 1.47, "other_bonds_since_the_reactants": "Co91–H176 and Co106–H176 formed"}, {"state": "the surface after the step", "is": "a minimum", "lengths_Å": {"H176–Co96": 1.72}, "bonded_neighbours_Å": {"Co96": "H176 1.72, 9 Co at 2.40 to 2.49", "Co100": "9 Co at 2.39 to 2.46", "Co101": "9 Co at 2.39 to 2.47", "H176": "Co96 1.72, Co106 1.73, Co91 1.76"}, "bader_charges_e": {"Co96": 0.06, "Co100": -0.04, "Co101": -0.04, "H176": -0.38}, "moments_muB": {"cell": 200.59, "Co96": 1.74, "Co100": 1.8, "Co101": 1.8, "H176": 0.0}, "work_function_eV": 3.36, "cell's_moment_by_method_muB": {"r²SCAN+rVV10": 200.6, "rev-vdW-DF2": 184.8, "optB88-vdW": 184.1, "RPBE": 187.1}, "dipole_e_Å": 1.46, "other_bonds_since_the_reactants": "Co91–H176 and Co106–H176 formed"}, {"state": "the leaving gas", "is": "a molecule of SiC₅H₁₅N", "lengths_Å": {"H177–C126": 1.1}, "bonded_neighbours_Å": {"C126": "H130 1.09, H177 1.10, H129 1.10, N127 1.45", "N127": "C126 1.45, C128 1.45, Si113 1.73", "H177": "C126 1.10"}, "bader_charges_e": {"C126": 0.4, "N127": -1.51, "H177": -0.01}, "homo_lumo_gap_eV": {"r²SCAN+rVV10": 4.75}}], "vibrations_at_its_top": {"method": "r²SCAN+rVV10, harmonic, with imaginary wavenumbers written as negative", "moving_atoms": "C5H16NSi", "zero_point_energy_less_the_reactants_eV": 0.08, "wavenumbers_per_cm": [3128, 3096, 3091, 3088, 3086, 3085, 3053, 3049, 3016, 3011, 2982, 2972, 2957, 2889, 1639, 1487, 1461, 1458, 1452, 1449, 1437, 1432, 1428, 1427, 1425, 1304, 1269, 1263, 1255, 1249, 1222, 1146, 1121, 1032, 1012, 983, 906, 850, 849, 838, 767, 755, 729, 691, 688, 678, 664, 608, 502, 382, 333, 331, 250, 235, 220, 208, 199, 186, 170, 159, 156, 134, 97, 74, 61, 49, 45, 32, -908]}, "positions_Å": {"the saddle": "Co91 0.01 7.56 11.99; Co96 2.36 8.34 12.06; Co100 4.22 6.73 12.16; Co101 4.68 9.15 11.97; Co106 0.48 9.97 12.01; Si113 5.98 8.04 16.02; C114 7.20 6.72 15.55; H115 7.35 6.66 14.47; H116 8.18 6.96 16.00; H117 6.91 5.73 15.91; C118 6.58 9.75 15.56; H119 5.76 10.47 15.50; H120 7.07 9.74 14.58; H121 7.30 10.12 16.30; C122 5.69 8.00 17.88; H123 4.96 8.75 18.19; H124 6.63 8.21 18.41; H125 5.33 7.02 18.20; C126 4.13 6.58 14.51; N127 4.43 7.70 15.26; C128 3.31 8.57 15.53; H129 3.24 6.03 14.84; H130 4.96 5.90 14.36; H131 2.51 8.03 16.06; H132 2.90 8.96 14.59; H133 3.61 9.42 16.14; H176 0.95 8.65 13.01; H177 3.16 7.12 13.28", "the surface after the step": "Co91 0.03 7.55 11.99; Co96 2.36 8.33 12.01; Co100 4.20 6.73 11.98; Co101 4.66 9.14 11.98; Co106 0.49 9.97 12.01; H176 0.99 8.63 13.00"}, "notes_on_the_results": {"doubts": ["At the path's start H176–H177 parted already. No saddle was located for that, and one may lie higher.", "A rough scan along part of the path rose 0.42 eV above every state that is given. Scans can overshoot, but a higher saddle may have been missed."]}}], "run_times": ["r²SCAN+rVV10 relaxation in our DFT code, with the learned potential PET-OMat choosing the steps, 9 runs (155 to 177 atoms): 770 to 2,350 s each on 32 vCPUs (AMD EPYC, Intel Xeon).", "r²SCAN+rVV10 single point in our DFT code, with a search for lower electronic states, 15 runs (155 to 177 atoms): 415 to 1,650 s each on 32 vCPUs (AMD EPYC, Intel Xeon).", "r²SCAN+rVV10 relaxation of a molecule in our DFT code, with the learned potential PET-MAD choosing the steps, 3 runs (2 to 22 atoms): 15 to 119 s each on 8 vCPUs (AMD EPYC, Intel Xeon).", "r²SCAN+rVV10 single point of a molecule in our DFT code, with a search for lower electronic states, 3 runs (2 to 22 atoms): 15 to 85 s each on 8 vCPUs (AMD EPYC, Intel Xeon).", "search for the step's paths with the learned potential PET-OMat and D3(BJ) (177 atoms): 3,855 s on 32 vCPUs (Intel Xeon).", "r²SCAN+rVV10 search for saddles and their ends in our DFT code, with the learned potential PET-OMat choosing the steps, 6 runs (177 atoms): 6,972 to 25,358 s each on 32 vCPUs (Intel Xeon).", "anneals by molecular dynamics, and relaxations with a learned potential, and not DFT, 2 runs (155 atoms): 20 to 38 s each on one shared H100.", "rev-vdW-DF2 single point of a molecule in our DFT code, with a search for lower electronic states, 3 runs (2 to 22 atoms): 9 to 61 s each on 8 vCPUs (AMD EPYC).", "optB88-vdW single point of a molecule in our DFT code, with a search for lower electronic states, 3 runs (2 to 22 atoms): 10 to 66 s each on 8 vCPUs (AMD EPYC).", "RPBE single point of a molecule in our DFT code, with a search for lower electronic states, 3 runs (2 to 22 atoms): 5 to 41 s each on 8 vCPUs (AMD EPYC).", "rev-vdW-DF2 single point in our DFT code, with a search for lower electronic states, 2 runs (175 to 177 atoms): 500 to 784 s each on 32 vCPUs (AMD EPYC, Intel Xeon).", "optB88-vdW single point in our DFT code, with a search for lower electronic states, 2 runs (175 to 177 atoms): 272 to 473 s each on 32 vCPUs (AMD EPYC, Intel Xeon).", "RPBE single point in our DFT code, with a search for lower electronic states, 2 runs (175 to 177 atoms): 243 to 392 s each on 32 vCPUs (AMD EPYC).", "rev-vdW-DF2 single points on 4 structures in our DFT code, with a search for lower electronic states, 2 runs (177 atoms): 948 to 1,460 s each on 32 vCPUs (AMD EPYC, Intel Xeon).", "optB88-vdW single points on 4 structures in our DFT code, with a search for lower electronic states, 2 runs (177 atoms): 1,080 to 4,111 s each on 32 vCPUs (AMD EPYC, Intel Xeon).", "RPBE single points on 4 structures in our DFT code, with a search for lower electronic states, 2 runs (177 atoms): 1,057 to 3,157 s each on 32 vCPUs (AMD EPYC, Intel Xeon).", "r²SCAN+rVV10 force constants by finite differences in our DFT code, 8 runs (155 to 177 atoms): 851 to 9,942 s each on 32 vCPUs (AMD EPYC, Intel Xeon).", "r²SCAN+rVV10 force constants by finite differences in our DFT code, 2 runs (2 to 22 atoms): 29 to 870 s each on 8 vCPUs (AMD EPYC)."]}